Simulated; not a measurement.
{"formula": "ScRuIrSi2", "space_group": "I-4m2", "property": "Bader charges", "method": {"name": "r²SCAN, with Bader's analysis of the density", "program": "our DFT code", "known_error": "In our tests on over 100 crystals, our DFT code's and VASP's mean charges of an element differed by 0.01 e in the median, and by about 0.3 e at most, in perchlorates, where our DFT code's match a calculation with all the electrons."}, "notes": ["A Bader charge is not an oxidation state: in a salt it's usually smaller, and in an alloy it also counts how the atoms share the space.", "Our own script averages the atoms' charges, and gives any maximum of the density on a bond between two like atoms of a non-metal or metalloid to those atoms.", "Electrons between the atoms, as in an electride, count as an atom's unless the density has a maximum there.", "The values leave out spin–orbit coupling."], "values": {"mean_charges_e": {"Sc": 1.69, "Ru": -1.1, "Ir": -2.01, "Si": 0.71}, "mean_basin_volumes_Å3": {"Sc": 11.3, "Ru": 19.3, "Ir": 23.1, "Si": 12.2}}, "structure": {"cell": {"a": 4.061, "c": 9.474}, "sites": [["Sc", "2a", 0, 0, 0], ["Ru", "2c", 0, 0.5, 0.25], ["Ir", "2d", 0, 0.5, 0.75], ["Si", "4e", 0, 0, 0.3755]], "relaxed_in": "r²SCAN", "starting_structure": "a calculated one from the Alexandria database"}, "ground_state": {"method": "r²SCAN", "program": "our DFT code", "energy_above_hull_meV_per_atom": 12, "magnetic_order": "none"}, "run_times": {"this_property": ["Our DFT code, r²SCAN single point with Bader charges (5 atoms, 1,152 k-points): 36 s on 4 vCPUs (AMD EPYC)."]}}